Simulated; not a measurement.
{"formula": "Rb3Sc3HfS8", "space_group": "R-3m", "property": "refractive index and optical absorption", "method": {"name": "r²SCAN+rVV10 by independent particles, moved to HSE06's gap, without excitons, local fields, phonons or spin–orbit coupling", "program": "dft", "known_error": "In our tests on 54 crystals with direct gaps over 1.2 eV, it missed the refractive index measured below the gap by 3% on average, while Abbe numbers were about a quarter too high, and absorption near the edge was often only half the measured."}, "notes": ["The onsets share the error of HSE06's gap. In our tests on 150 semiconductors to which it gave 1 to 4 eV, HSE06 missed the measured gap by 0.3 eV on average, and was up to about 1 eV too narrow in ionic ones.", "The remaining notes are on the crystal's structure and ground state.", "The gap in r²SCAN+rVV10 is typically 20 to 30% too narrow, by our tests."], "values": {"refractive_index_at_long_wavelengths": 2.29, "electronic_permittivity": 5.25, "refractive_index_at_589_nm": 2.44, "refractive_index_at_589_nm_by_polarisation": {"across c": 2.52, "along c": 2.28}, "birefringence_at_long_wavelengths": 0.169, "birefringence_at_589_nm": 0.238, "abbe_number": null, "onset_of_direct_absorption_at_1_per_μm_eV": 3.39, "onset_above_band_gap_eV": 0.89, "onset_of_direct_absorption_at_10_per_μm_eV": 3.47, "direct_absorption_at_589_nm_per_μm": 0, "efficiency_of_an_ideal_solar_cell_0.5_μm_thick_by_direct_absorption_percent": 3.3}, "structure": {"cell": {"a": 7.517, "c": 23.106}, "sites": [["Rb", "9d", 0.5, 0, 0.5], ["Sc", "9e", 0.5, 0, 0], ["Hf", "3a", 0, 0, 0], ["S", "6c", 0, 0, 0.2725], ["S", "18h", 0.1646, 0.8354, 0.061]], "relaxed_in": "r²SCAN+rVV10", "starting_structure": "a calculated one from the Alexandria database"}, "ground_state": {"method": "r²SCAN+rVV10", "program": "dft", "energy_above_hull_meV_per_atom": 2, "magnetic_order": "none"}, "notes_on_the_results": {"notes": ["Every transition is moved up by 0.64 eV, which makes the least direct gap 2.50 eV, as in HSE06. That is also its band gap.", "The transition across r²SCAN+rVV10's least direct gap, at Γ, is weak: its Kane energy 2|p|²/m is 0.01 eV, as a mean over polarisations (0.02 across c and 0.00 along c). That is summed over the 2 transitions within about 0.03 eV of the lowest. The first transition at that point whose mean Kane energy is 1 eV or more lies 0.92 eV higher.", "Direct absorption that is under 1 per μm, but can still matter in a thick piece, begins at the least direct gap of 2.50 eV.", "Some polarisation reaches 1 per μm at 3.38 eV, and at 3.53 eV all of them do, a spread of 0.15 eV. By axis, it is first reached at 3.38 eV across c and 3.53 eV along c.", "Up to 10 eV, the mean ε₂, smoothed by 0.1 eV, has peaks of 8.9 at 3.9 eV, 8.1 at 6.0 eV and 4.6 at 8.9 eV.", "The mean index rises by 0.1430 from 656 to 486 nm, for an Abbe number of 10.1, which doesn't count, since the crystal absorbs at or near those wavelengths.", "Sunlight (AM1.5G) offers 6.2 mA/cm² above the band gap of 2.50 eV, of which a film 500 nm thick on a mirror, with no reflection at its front, absorbs 1.6. With only the radiative loss of a perfect absorber with that gap, a film's efficiency would be 3.3%."]}, "run_times": {"this_property": ["HSE06 single point with band energies (15 atoms, 25 k-points, bands at 2 k-points): 25 s on 16 vCPUs (Intel Xeon).", "r²SCAN+rVV10 single point with independent-particle optics (15 atoms, 4×4×4 k-mesh, 156 bands, k·p interpolation between the k-points): 55 s on 4 vCPUs (AMD EPYC).", "r²SCAN+rVV10 single point with independent-particle optics (15 atoms, 4×4×4 k-mesh, 1 k-point for the optics, 47 empty bands): 32 s on 4 vCPUs (AMD EPYC).", "Together these used 12 vCPU-minutes."]}}